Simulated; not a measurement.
{"formula": "Ti8CuC4", "space_group": "C2/m", "property": "electric field gradients and quadrupole couplings", "method": {"name": "r²SCAN", "program": "dft", "known_error": "In our tests on 74 crystals, 83 quadrupole couplings of various elements lay typically 10% from the measured ones, and within 25% four times in five, though small ones can be far off."}, "notes": ["The gradients are for atoms at rest. Vzz is the tensor's principal value of largest size. A coupling is the size of eQVzz/h, for the isotope's tabulated quadrupole moment Q (Stone, IAEA, INDC(NDS)-0833, 2021). A site's number counts its element's sites in the structure's order."], "caution": "Some of these results are doubtful; see the notes after them.", "values": {"sites": {"Ti1": {"Vzz_1e21_V_per_m2": 8.69, "asymmetry": 0.67, "isotope": "49Ti", "quadrupole_coupling_size_MHz": 51.9, "highest_NQR_line_MHz": 10.6}, "Ti2": {"Vzz_1e21_V_per_m2": 2.32, "asymmetry": 0.51, "isotope": "49Ti", "quadrupole_coupling_size_MHz": 13.9, "highest_NQR_line_MHz": 2.89}, "Ti3": {"Vzz_1e21_V_per_m2": 1.99, "asymmetry": 0.01, "isotope": "49Ti", "quadrupole_coupling_size_MHz": 11.9, "highest_NQR_line_MHz": 2.55}, "Ti4": {"Vzz_1e21_V_per_m2": -6.56, "asymmetry": 0.93, "isotope": "49Ti", "quadrupole_coupling_size_MHz": 39.2, "highest_NQR_line_MHz": 7.62}, "Cu": {"Vzz_1e21_V_per_m2": 1.52, "asymmetry": 0.73, "Vzz_axis": "along b (towards a neighbouring Cu)", "isotope": "63Cu", "quadrupole_coupling_size_MHz": 8.1, "highest_NQR_line_MHz": 4.39}, "C1": {"Vzz_1e21_V_per_m2": 0.46, "asymmetry": 0.19}, "C2": {"Vzz_1e21_V_per_m2": 0.45, "asymmetry": 0.24}}}, "structure": {"cell": {"a": 14.686, "b": 3.084, "c": 10.095, "beta": 131.61}, "sites": [["Ti", "4i", 0.0424, 0, 0.7286], ["Ti", "4i", 0.3031, 0, 0.9388], ["Ti", "4i", 0.3409, 0, 0.6667], ["Ti", "4i", 0.3614, 0, 0.4046], ["Cu", "2a", 0, 0, 0], ["C", "4i", 0.1489, 0, 0.4644], ["C", "4i", 0.3294, 0, 0.1692]], "relaxed_in": "r²SCAN", "starting_structure": "a calculated one from the Alexandria database"}, "ground_state": {"method": "r²SCAN", "program": "dft", "energy_above_hull_meV_per_atom": 84, "magnetic_order": "none"}, "notes_on_the_results": {"notes": ["By Löwdin's projections, Cu's d orbitals hold 9.70 electrons, and dxy + dx²−y² − (dxz + dyz)/2 − dz² is −0.02, with z along the axis of Vzz. These counts move charge from anions to cations, so they compare only between sites with like neighbours, and to about 0.03 electron. A positive imbalance makes Vzz more positive, but uneven p orbitals, which aren't counted, often outweigh it.", "At Ti1, Ti2, Ti3, Ti4, C1 and C2, a coarser mesh of k-points may change the gradient by up to a quarter, or by 0.04 × 10²¹ V/m² where it is small.", "Where the asymmetry is near 1, Vzz's sign and axis say little."]}, "run_times": {"this_property": ["r²SCAN single point with electric field gradients, 2 runs (13 atoms): 16 s (540 k-points) and 31 s (1,176 k-points) on 16 vCPUs (AMD EPYC).", "r²SCAN single point (13 atoms, 540 k-points): 21 s on 16 vCPUs (AMD EPYC).", "Together these used 18 vCPU-minutes."]}}